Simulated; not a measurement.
{"formula": "Li3MnRuO6", "space_group": "C2", "property": "magnetic ground state among collinear orders", "method": {"name": "r²SCAN+U (U = 1.7 eV on Mn)", "program": "dft", "known_error": "On oxides and halides with a U in our tests, it told rightly whether a magnet has a net moment or is an antiferromagnet in 158 of 184, missed measured ordered moments by 0.3 μB on average, and gave an order to 10 of 11 that really have none. Its competing phases and elements may have used any of our builds. Put on one zero, their energies agreed within 0.13 meV per atom in nine of ten, but about one magnetic run in fifty ended in another state."}, "notes": ["The moments are spins alone, and a site's is that within a sphere whose radius is about 0.4 of its atom's shortest bond. That holds only a third to three quarters of a 4d or 5d ion's spin.", "A label such as O1 counts that element's sites, in the structure's order."], "caution": "Some of these results are doubtful; see the notes after them.", "values": {"magnetic_order": "ferrimagnetic", "kind_of_order_is_decided_in_this_method": true, "net_moment_μB_per_formula_unit": 0.0, "site_moments_μB": {"Mn": 2.6, "Ru": -1.56, "O1": -0.15, "O2": -0.13, "O3": -0.12}, "list_of_orders": [{"order": "spins opposed in all of the Mn–Ru pairs at 2.88 Å, all at 2.90 Å and 1/3 of the Mn–Mn pairs at 5.04 Å", "energy_meV_per_magnetic_atom": -15.8}, {"order": "the ground state's order (spins opposed in all of the Mn–Ru pairs at 2.88 Å, all at 2.90 Å and none of the Mn–Mn pairs at 5.04 Å)", "energy_meV_per_magnetic_atom": -15.6}, {"order": "spins opposed in all of the Mn–Ru pairs at 2.88 Å, half at 2.90 Å and 1/3 of the Mn–Mn pairs at 5.04 Å", "energy_meV_per_magnetic_atom": -12.4}, {"order": "parallel spins", "energy_meV_per_magnetic_atom": 0}]}, "structure": {"cell": {"a": 4.948, "b": 8.813, "c": 5.028, "beta": 107.29}, "sites": [["Li", "2a", 0, 0, 0], ["Li", "2a", 0, 0.3191, 0], ["Li", "2b", 0, 0.1532, 0.5], ["Mn", "2b", 0, 0.4895, 0.5], ["Ru", "2b", 0, 0.8162, 0.5], ["O", "4c", 0.2227, 0.6499, 0.7147], ["O", "4c", 0.2376, 0.3402, 0.7218], ["O", "4c", 0.2519, 0.4707, 0.279]], "relaxed_in": "r²SCAN+U (U = 1.7 eV on Mn)", "starting_structure": "a calculated one from the Open Quantum Materials Database"}, "ground_state": {"method": "r²SCAN+U", "program": "dft", "energy_above_hull_meV_per_atom": 35}, "notes_on_the_results": {"notes": ["By their coarse meshes of k-points, the list's energies can be several meV off.", "Spins are opposed in all of the Mn–Ru pairs at 2.88 Å and in all at 2.91 Å.", "No state is clearly lower than this one, of those found from 13 collinear starts. The list's distances and energies, per Mn or Ru atom, are from rougher runs with fewer k-points, on the structure relaxed from parallel spins. With the two compared states relaxed and with the full k-points, this state lies 17.7 meV per Mn or Ru atom below parallel spins. The list leaves out further states, from −11.9 up.", "The crystal has moments on Ru, which has no U, and in our tests on such compounds the gap in r²SCAN+U was typically a third of HSE06's.", "The ground state leaves out spin–orbit coupling, which is strong on Ru, and can change or remove the moments, and with them the order and any gap."]}}